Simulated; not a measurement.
{"formula": "Ge2IBr3", "space_group": "C2/m", "property": "orbital make-up of the electronic states", "method": {"name": "r²SCAN+rVV10, with Löwdin's projections of the states", "program": "our DFT code", "known_error": "In our tests on 61 crystals, our DFT code and VASP agreed within 0.05 eV on a centre and 1 point on a share nine times in ten, but another choice of orbitals often changes a share by 10 to 60% of itself, and typically moves a centre by 0.1 eV, or by 0.3 for an early metal's d and 0.7 for a metal's p."}, "notes": ["Our DFT code projects the states on free atoms' orbitals, made orthogonal by Löwdin's method, and our own script averages over energy, so counts and shares are approximate.", "A shell's centre is the mean energy of the middle 80% of its filled states, over all its element's atoms, and its marks are the means around their 10% and 90% points. Its count includes its share of the bonds, so a formally empty shell has one too.", "Energies are from the valence-band top, and states are counted down to −17 eV. A shell may have gaps between its marks, so its centre is a mean and needn't be a level. Weight in a distant band can pull a mark far out, and the centre too.", "The shares of the highest filled and the lowest empty state are means over any states that are degenerate with them. Those within 0.3 eV can differ, since a flatter band nearby can outweigh that state.", "The rest of the states lies in shells that aren't named, such as most elements' outer s, or in no orbital, as between the atoms.", "These states are calculated without spin–orbit coupling, which would split Br 4p and I 5p.", "The remaining notes are on the crystal's structure and ground state.", "The gap of a halide in r²SCAN+rVV10 is typically 25 to 35% too narrow, by our tests."], "values": {"filled_shells": {"Ge 4s": {"electrons_per_atom": 2.0, "centre_eV": -6.29, "lower_mark_eV": -9.0, "upper_mark_eV": -0.4}, "Ge 4p": {"electrons_per_atom": 1.7, "centre_eV": null, "lower_mark_eV": null, "upper_mark_eV": -2.0}, "I 5p": {"electrons_per_atom": 5.1, "centre_eV": -1.98, "lower_mark_eV": -4.4, "upper_mark_eV": -0.4}, "Br 4p": {"electrons_per_atom": 5.3, "centre_eV": -2.47, "lower_mark_eV": -4.6, "upper_mark_eV": -0.9}}, "shares_within_0.3_eV_of_the_valence_band_top_percent": {"Br 4p": 44, "I 5p": 31, "Ge 4s": 22, "Ge 4p": 3, "the rest": 1}, "shares_within_0.3_eV_of_the_conduction_band_bottom_percent": {"Ge 4p": 77, "Br 4p": 7, "I 5p": 1, "Ge 4s": 1, "the rest": 13}, "shares_of_the_highest_filled_state_percent": {"I 5p": 45, "Br 4p": 29, "Ge 4s": 21, "Ge 4p": 3, "the rest": 1}, "shares_of_the_lowest_empty_state_percent": {"Ge 4p": 80, "Br 4p": 3, "the rest": 16}}, "structure": {"cell": {"a": 17.557, "b": 4.058, "c": 14.27, "beta": 131.95}, "sites": [["Ge", "4i", 0.2458, 0, 0.3764], ["Ge", "4i", 0.2344, 0, 0.8669], ["I", "4i", 0.3832, 0, 0.8142], ["Br", "4i", 0.1308, 0, 0.9425], ["Br", "4i", 0.1282, 0, 0.4271], ["Br", "4i", 0.3809, 0, 0.3044]], "relaxed_in": "r²SCAN+rVV10", "starting_structure": "a calculated one from the Alexandria database"}, "ground_state": {"method": "r²SCAN+rVV10", "program": "our DFT code", "energy_above_hull_meV_per_atom": 17, "magnetic_order": "none"}, "notes_on_the_results": {"notes": ["Part of Ge 4p lies far down, among the s bands, which pull its lower mark down to −13.1 eV, and can pull its centre too, which comes out at −4.12 eV, so neither is given as a value."]}, "run_times": {"this_property": ["Our DFT code, r²SCAN+rVV10 single point with density of states (12 atoms, 7×7×7 k-mesh, 14×14×14 k-mesh for the density of states): 91 s on 16 vCPUs (AMD EPYC)."]}}